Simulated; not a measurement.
{"formula": "C4H10Hg2O6P2", "space_group": "P2_1/c", "property": "effective masses", "method": {"name": "r²SCAN+rVV10 without spin–orbit coupling or phonons, as the bare bands' conductivity masses, averaged over each edge's carriers at 300 K", "program": "The DFT code and BoltzTraP2 26.3.1", "known_error": "We have no test on bands as narrow as its holes', whose masses depend strongly on the functional, and whose real carriers often hop as small polarons, while in our tests the electrons' masses of 12 semiconductors were 8% off HSE06's."}, "notes": ["A carrier's mass is the harmonic mean over directions.", "The distance to the next band is the least at one k-point, among the states within 0.1 eV of the edge.", "Values are capped at 50 mₑ. A heavier mass is only rough, and the interpolation's noise can make it far too light.", "Coordinates of k are in the reciprocal axes of the conventional cell.", "The remaining notes are on the crystal's structure and ground state.", "The gap in r²SCAN+rVV10 is typically 20 to 30% too narrow, by our tests."], "values": {"electron_mass_mₑ": 2.5, "electron_masses_by_direction_mₑ": {"along b": 1.8, "along c": 2.0, "normal to the bc plane": 9.2}, "electron_density_of_states_mass_mₑ": 2.5, "effective_density_of_conduction_states_at_300_K_per_cm3": 1e+20, "conduction_bottom_at": "Γ", "distance_to_the_next_conduction_band_eV": 0.67, "hole_mass_mₑ": 5.9, "hole_masses_by_direction_mₑ": {"along b": 2.7, "at 2° from the normal to the ab plane": 8.8, "at 2° from a": "over 50"}, "hole_density_of_states_mass_mₑ": 11, "effective_density_of_valence_states_at_300_K_per_cm3": 9.7e+20, "valence_top_at": "zone-boundary point k = (0, 0.5, 0.5)", "distance_to_the_next_valence_band_eV": 0.0}, "structure": {"cell": {"a": 9.354, "b": 7.751, "c": 6.833, "beta": 96.17}, "sites": [["Hg", "4e", 0.0552, 0.1429, 0.0522], ["H", "4e", 0.2108, 0.6501, 0.8139], ["H", "4e", 0.3566, 0.5902, 0.5199], ["H", "4e", 0.3764, 0.1304, 0.9755], ["H", "4e", 0.4664, 0.6532, 0.1996], ["H", "4e", 0.473, 0.0695, 0.6568], ["C", "4e", 0.4148, 0.5304, 0.2292], ["C", "4e", 0.4231, 0.0036, 0.9504], ["P", "4e", 0.2324, 0.5352, 0.115], ["O", "4e", 0.1565, 0.6936, 0.1822], ["O", "4e", 0.1653, 0.1349, 0.6691], ["O", "4e", 0.2404, 0.5394, 0.8857]], "relaxed_in": "r²SCAN+rVV10", "starting_structure": "a measured one from the Crystallography Open Database"}, "ground_state": {"method": "r²SCAN+rVV10", "program": "dft", "energy_above_hull_meV_per_atom": 65, "magnetic_order": "none"}, "notes_on_the_results": {"notes": ["Holes, whose edge lies at the zone-boundary point k = (0, 0.5, 0.5): 2.66 mₑ along b, 8.76 at 2° from the normal to the ab plane and 58 at 2° from a, with a harmonic mean of 5.92. Their density-of-states mass, with all bands and valleys, is 11.4 mₑ. Two bands meet at the edge."]}, "run_times": {"this_property": ["r²SCAN+rVV10 single point with band energies, 6 runs (48 atoms, 24 k-points): from 8 s (bands at 1 k-point) to 90 s (bands at 320 k-points) on 16 vCPUs (AMD EPYC), summing to 3.9 min.", "BoltzTraP2, band interpolation and Boltzmann transport (48 atoms, 4 bands, 502 irreducible k-points): 4 s on 4 vCPUs (Intel Xeon).", "Together these used 63 vCPU-minutes."]}}